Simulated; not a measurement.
{"formula": "Cs2NaVO4", "space_group": "P2_1/m", "property": "infrared spectrum", "method": {"name": "r²SCAN, from the harmonic vibrations at Γ and the Born charges", "program": "dft", "known_error": "In our tests of r²SCAN on 200 measured infrared and Raman lines of 41 crystals, half of the frequencies were within 1.6% and nine in ten within 7%, soft ones worst, but no intensity was compared with a measurement."}, "notes": ["By symmetry, the optical modes are 15Ag + 9Bg, seen in Raman spectra alone; and 8Au + 13Bu, seen in infrared spectra alone.", "Only a few kinds of bond are examined in naming a mode's motion, so it may also stretch others.", "The lines are at their harmonic, transverse frequencies. Stability away from Γ wasn't calculated. Intensities are areas, averaged over directions and for a mole of the formula as it's written. A relative one has the largest as 100, and is null where symmetry forbids the line. Brackets give the direction of the field that is absorbed. Only the main shares of the kinetic energy are given.", "The remaining notes are on the crystal's structure and ground state.", "In a chromate or an alkali metal's vanadate, the gap in r²SCAN can be too wide, as four were by 15 to 23% in our tests."], "caution": "Some of these results are doubtful; see the notes after them.", "structure": {"cell": {"a": 6.054, "b": 6.164, "c": 8.32, "beta": 92.99}, "sites": [["Cs", "2e", 0.1545, 0.25, 0.1829], ["Cs", "2e", 0.6996, 0.25, 0.4883], ["Na", "2e", 0.6291, 0.25, 0.9743], ["V", "2e", 0.2063, 0.25, 0.7594], ["O", "2e", 0.1987, 0.25, 0.5538], ["O", "2e", 0.9403, 0.25, 0.8229], ["O", "4f", 0.3462, 0.0251, 0.8328]], "relaxed_in": "r²SCAN", "starting_structure": "a measured one from the Crystallography Open Database"}, "values": {"infrared_active_lines": 21, "strongest_line_cm-1": 787, "its_intensity_km_per_mol": 954, "total_intensity_km_per_mol": 3454, "highest_polar_longitudinal_frequency_cm-1": 876, "lines": [{"frequency_cm-1": 41, "symmetry": "Ag", "relative_intensity": null, "raman_active": true, "kinetic_energy": "Cs 84%"}, {"frequency_cm-1": 46, "symmetry": "Bg", "relative_intensity": null, "raman_active": true, "kinetic_energy": "Cs 82%"}, {"frequency_cm-1": 51, "symmetry": "Ag", "relative_intensity": null, "raman_active": true, "kinetic_energy": "Cs 85%"}, {"frequency_cm-1": 59, "symmetry": "Bu (⊥ b)", "relative_intensity": 2, "raman_active": false, "kinetic_energy": "Cs 87%"}, {"frequency_cm-1": 61, "symmetry": "Au (∥ b)", "relative_intensity": 0, "raman_active": false, "kinetic_energy": "Cs 99%"}, {"frequency_cm-1": 68, "symmetry": "Bg", "relative_intensity": null, "raman_active": true, "kinetic_energy": "Cs 79%"}, {"frequency_cm-1": 71, "symmetry": "Ag", "relative_intensity": null, "raman_active": true, "kinetic_energy": "Cs 97%"}, {"frequency_cm-1": 79, "symmetry": "Bu (⊥ b)", "relative_intensity": 0, "raman_active": false, "kinetic_energy": "Cs 87%"}, {"frequency_cm-1": 79, "symmetry": "Ag", "relative_intensity": null, "raman_active": true, "kinetic_energy": "Cs 89%"}, {"frequency_cm-1": 88, "symmetry": "Bu (⊥ b)", "relative_intensity": 6, "raman_active": false, "kinetic_energy": "Cs 49%, O 30%"}, {"frequency_cm-1": 90, "symmetry": "Au (∥ b)", "relative_intensity": 7, "raman_active": false, "kinetic_energy": "O 38%, Cs 30%, V 17%"}, {"frequency_cm-1": 96, "symmetry": "Ag", "relative_intensity": null, "raman_active": true, "kinetic_energy": "O 42%, Cs 35%, V 19%"}, {"frequency_cm-1": 105, "symmetry": "Bg", "relative_intensity": null, "raman_active": true, "kinetic_energy": "O 67%, Cs 23%"}, {"frequency_cm-1": 105, "symmetry": "Bu (⊥ b)", "relative_intensity": 9, "raman_active": false, "kinetic_energy": "Cs 39%, O 31%, V 21%"}, {"frequency_cm-1": 113, "symmetry": "Bg", "relative_intensity": null, "raman_active": true, "kinetic_energy": "O 58%, V 20%"}, {"frequency_cm-1": 116, "symmetry": "Au (∥ b)", "relative_intensity": 0, "raman_active": false, "kinetic_energy": "O 98%", "motion": "turns VO₄ groups"}, {"frequency_cm-1": 127, "symmetry": "Au (∥ b)", "relative_intensity": 5, "raman_active": false, "kinetic_energy": "O 88%", "motion": "turns VO₄ groups"}, {"frequency_cm-1": 143, "symmetry": "Ag", "relative_intensity": null, "raman_active": true, "kinetic_energy": "O 71%, V 17%"}, {"frequency_cm-1": 155, "symmetry": "Bu (⊥ b)", "relative_intensity": 2, "raman_active": false, "kinetic_energy": "O 90%", "motion": "turns VO₄ groups"}, {"frequency_cm-1": 156, "symmetry": "Bg", "relative_intensity": null, "raman_active": true, "kinetic_energy": "O 99%", "motion": "turns VO₄ groups"}, {"frequency_cm-1": 158, "symmetry": "Ag", "relative_intensity": null, "raman_active": true, "kinetic_energy": "O 54%, V 37%", "motion": "shifts VO₄ groups"}, {"frequency_cm-1": 193, "symmetry": "Au (∥ b)", "relative_intensity": 10, "raman_active": false, "kinetic_energy": "Na 75%, O 20%"}, {"frequency_cm-1": 201, "symmetry": "Ag", "relative_intensity": null, "raman_active": true, "kinetic_energy": "Na 92%"}, {"frequency_cm-1": 212, "symmetry": "Bg", "relative_intensity": null, "raman_active": true, "kinetic_energy": "Na 90%"}, {"frequency_cm-1": 219, "symmetry": "Ag", "relative_intensity": null, "raman_active": true, "kinetic_energy": "Na 87%"}, {"frequency_cm-1": 220, "symmetry": "Bu (⊥ b)", "relative_intensity": 13, "raman_active": false, "kinetic_energy": "Na 84%"}, {"frequency_cm-1": 227, "symmetry": "Bu (⊥ b)", "relative_intensity": 18, "raman_active": false, "kinetic_energy": "Na 80%"}, {"frequency_cm-1": 313, "symmetry": "Au (∥ b)", "relative_intensity": 0, "raman_active": false, "kinetic_energy": "O 99%", "motion": "bends VO₄ groups"}, {"frequency_cm-1": 318, "symmetry": "Bg", "relative_intensity": null, "raman_active": true, "kinetic_energy": "O 100%", "motion": "bends VO₄ groups"}, {"frequency_cm-1": 335, "symmetry": "Bu (⊥ b)", "relative_intensity": 0, "raman_active": false, "kinetic_energy": "O 99%", "motion": "bends VO₄ groups"}, {"frequency_cm-1": 340, "symmetry": "Ag", "relative_intensity": null, "raman_active": true, "kinetic_energy": "O 98%", "motion": "bends VO₄ groups"}, {"frequency_cm-1": 350, "symmetry": "Au (∥ b)", "relative_intensity": 2, "raman_active": false, "kinetic_energy": "O 77%, V 23%", "motion": "bends VO₄ groups"}, {"frequency_cm-1": 365, "symmetry": "Bg", "relative_intensity": null, "raman_active": true, "kinetic_energy": "O 76%, V 23%", "motion": "bends VO₄ groups"}, {"frequency_cm-1": 368, "symmetry": "Ag", "relative_intensity": null, "raman_active": true, "kinetic_energy": "O 84%, V 16%", "motion": "bends VO₄ groups"}, {"frequency_cm-1": 375, "symmetry": "Bu (⊥ b)", "relative_intensity": 7, "raman_active": false, "kinetic_energy": "O 77%, V 20%", "motion": "bends VO₄ groups"}, {"frequency_cm-1": 383, "symmetry": "Ag", "relative_intensity": null, "raman_active": true, "kinetic_energy": "O 77%, V 22%", "motion": "bends VO₄ groups"}, {"frequency_cm-1": 393, "symmetry": "Bu (⊥ b)", "relative_intensity": 4, "raman_active": false, "kinetic_energy": "O 75%, V 25%", "motion": "bends VO₄ groups"}, {"frequency_cm-1": 787, "symmetry": "Au (∥ b)", "relative_intensity": 100, "raman_active": false, "kinetic_energy": "O 64%, V 36%", "motion": "stretches V–O antisymmetrically"}, {"frequency_cm-1": 804, "symmetry": "Ag", "relative_intensity": null, "raman_active": true, "kinetic_energy": "O 65%, V 35%", "motion": "stretches V–O antisymmetrically"}, {"frequency_cm-1": 810, "symmetry": "Bg", "relative_intensity": null, "raman_active": true, "kinetic_energy": "O 66%, V 34%", "motion": "stretches V–O antisymmetrically"}, {"frequency_cm-1": 812, "symmetry": "Bu (⊥ b)", "relative_intensity": 87, "raman_active": false, "kinetic_energy": "O 66%, V 34%", "motion": "stretches V–O antisymmetrically"}, {"frequency_cm-1": 816, "symmetry": "Bu (⊥ b)", "relative_intensity": 89, "raman_active": false, "kinetic_energy": "O 65%, V 35%", "motion": "stretches V–O antisymmetrically"}, {"frequency_cm-1": 833, "symmetry": "Ag", "relative_intensity": null, "raman_active": true, "kinetic_energy": "O 90%", "motion": "stretches V–O"}, {"frequency_cm-1": 837, "symmetry": "Bu (⊥ b)", "relative_intensity": 1, "raman_active": false, "kinetic_energy": "O 99%", "motion": "stretches V–O symmetrically"}, {"frequency_cm-1": 847, "symmetry": "Ag", "relative_intensity": null, "raman_active": true, "kinetic_energy": "O 74%, V 26%", "motion": "stretches V–O"}]}, "ground_state": {"method": "r²SCAN", "program": "dft", "energy_above_hull_meV_per_atom": 0, "magnetic_order": "none"}, "notes_on_the_results": {"notes": ["The second strongest line, at 816 cm⁻¹, is 89% as strong as the strongest, so a small error could make them change places.", "The Born charges, as means over directions and each element's atoms, are 1.35 for Cs, 1.20 for Na, 2.95 for V and −1.72 for O. A line's dipole needn't follow from the mean Born charges, since their principal values run from −2.97 to −1.04 for O."]}, "run_times": {"this_property": ["r²SCAN DFPT Γ-point phonons, permittivity and Born charges with their ground state (16 atoms, 36 k-points, further k-points of its own for the field's response): 29 s on 16 vCPUs (AMD EPYC)."]}}